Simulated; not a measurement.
{"formula": "YNb2Co2", "space_group": "I4/mmm", "property": "orbital make-up of the electronic states", "method": {"name": "r²SCAN, with Löwdin's projections of the states", "program": "our DFT code", "known_error": "In our tests on 61 crystals, our DFT code and VASP agreed within 0.05 eV on a centre and 1 point on a share nine times in ten, but another choice of orbitals often changes a share by 10 to 60% of itself, and typically moves a centre by 0.1 eV, or by 0.3 for an early metal's d and 0.7 for a metal's p."}, "notes": ["Our DFT code projects the states on free atoms' orbitals, made orthogonal by Löwdin's method, and our own script averages over energy, so counts and shares are approximate.", "A shell's centre is the mean energy of the middle 80% of its filled states, over all its element's atoms, and its marks are the means around their 10% and 90% points. Its count includes its share of the bonds, so a formally empty shell has one too.", "Energies are from the Fermi level, and states are counted down to −12 eV, or −17 for Y 4d and Nb 4d. A shell may have gaps between its marks, so its centre is a mean and needn't be a level. Weight in a distant band can pull a mark far out, and the centre too.", "Densities of states are of both spins, and are converged to about 5%, except beside narrow peaks and in dips. Those at the Fermi level are averaged over about 0.1 eV, so beside a steep edge they take in its tail.", "The rest of the states lies in shells that aren't named, such as most elements' outer s, or in no orbital, as between the atoms. Most metals' empty p shells aren't projected on, so their neighbours' counts and shares take in part of that weight.", "The d shell of Y is wide enough to take in part of the neighbours' states, so its weight in the filled states and at the Fermi level can be too high.", "The remaining notes are on the crystal's structure and ground state.", "r²SCAN puts the magnetic metals Cr, Fe and Co too low in energy beside many of their compounds, so one that has been made can seem unstable, most of all where that element is among its competing phases."], "structure": {"cell": {"a": 4.264, "c": 9.778}, "sites": [["Y", "2a", 0, 0, 0], ["Nb", "4d", 0, 0.5, 0.25], ["Co", "4e", 0, 0, 0.3775]], "relaxed_in": "r²SCAN", "starting_structure": "a calculated one from the Alexandria database"}, "values": {"filled_shells": {"Y 4d": {"electrons_per_atom": 2.0, "centre_eV": -2.2, "lower_mark_eV": -4.1, "upper_mark_eV": -0.3}, "Nb 4d": {"electrons_per_atom": 4.3, "centre_eV": -2.58, "lower_mark_eV": -4.0, "upper_mark_eV": -0.8}, "Co 3d": {"electrons_per_atom": 7.8, "centre_eV": -2.38, "lower_mark_eV": -3.4, "upper_mark_eV": -1.2}}, "states_at_the_fermi_level_per_eV_per_atom": 0.66, "mean_states_per_eV_per_atom_in_ranges_from_the_fermi_level": {"−1.5 to 0 eV": 0.77, "−0.3 to 0 eV": 0.61, "0 to 0.3 eV": 0.7, "0 to 1.5 eV": 1.24}, "shares_at_the_fermi_level_percent": {"Nb 4d": 35, "Co 3d": 25, "Y 4d": 21, "the rest": 19}, "states_at_the_fermi_level_per_eV_per_atom_of_its_element": {"Y 4d": 0.69, "Nb 4d": 0.58, "Co 3d": 0.41}}, "ground_state": {"method": "r²SCAN", "program": "our DFT code", "energy_above_hull_meV_per_atom": 96, "magnetic_order": "none"}, "notes_on_the_results": {"notes": ["Within 1.5 eV of the Fermi level the density of states, per eV and atom and averaged over about 0.1 eV, is highest (1.80) at +0.75 eV. It stays above half of that from +0.28 to +1.38 eV. Within 1.5 eV of the Fermi level it is lowest (0.36) at −0.55 eV."]}, "run_times": {"this_property": ["Our DFT code, r²SCAN single point with density of states (5 atoms, 9×9×9 k-mesh, 17×17×17 k-mesh for the density of states): 40 s on 4 vCPUs (AMD EPYC)."]}}